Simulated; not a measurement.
{"formula": "Rb3LaY2Te6", "space_group": "C2/m", "property": "band gap under pressure", "method": {"name": "r²SCAN+rVV10, from cells of slightly less and more volume with the shape and atoms relaxed, at 0 K", "program": "dft", "known_error": "In our tests of r²SCAN on nine mostly stiff crystals without moments, the gap's dE/d ln V was on average 1.0 eV from the measured one and its dE/dP 7 meV per GPa, though a soft crystal's error per GPa can be many times that."}, "notes": ["The slopes leave out spin–orbit coupling, which can change them.", "The remaining notes are on the crystal's structure and ground state.", "The gap in r²SCAN+rVV10 is typically 20 to 30% too narrow, by our tests.", "With spin–orbit coupling a gap in r²SCAN+rVV10 is usually too narrow, so it needn't be nearer the real one than the gap without."], "caution": "Some of these results are doubtful; see the notes after them.", "structure": {"cell": {"a": 7.904, "b": 13.691, "c": 8.835, "beta": 107.38}, "sites": [["Rb", "2a", 0, 0, 0], ["Rb", "4g", 0, 0.3368, 0], ["La", "2d", 0, 0.5, 0.5], ["Y", "4h", 0, 0.1671, 0.5], ["Te", "4i", 0.2234, 0, 0.7036], ["Te", "8j", 0.2407, 0.3278, 0.7051]], "relaxed_in": "r²SCAN+rVV10", "starting_structure": "a calculated one from the Alexandria database"}, "values": {"gap_slope_with_pressure_meV_per_GPa": -75.7, "gap_slope_with_log_volume_eV": 2.31, "least_direct_gap_slope_with_log_volume_eV": 0.98, "hydrostatic_bulk_modulus_GPa": 30.5}, "ground_state": {"method": "r²SCAN+rVV10", "program": "dft", "energy_above_hull_meV_per_atom": 4, "band_gap_eV": 1.74, "band_gap_with_spin_orbit_eV": 1.47, "magnetic_order": "none"}, "notes_on_the_results": {"notes": ["With 2% less and more volume (steps of 0.02 in ln V), and the shape and atoms relaxed, the pressure changes by +0.64 and −0.58 GPa, which is a bulk modulus of 30.5 GPa. Each 1% of volume changes a by 0.31%, b by 0.32% and c by 0.36%, and the angles too.", "The r²SCAN+rVV10 gap changes by −47 meV when squeezed and by +45 meV when stretched, so dE/d ln V is 2.31 eV and dE/dP is −75.7 meV per GPa.", "The least direct gap changes by −21 meV when squeezed and by +18 meV when stretched, so its dE/d ln V is 0.98 eV and its dE/dP is −32.3 meV per GPa.", "A slope of under 1 eV in the volume is within the method's error, so even its sign is unsure."]}, "run_times": {"this_property": ["r²SCAN+rVV10 relaxation in a fixed cell, 7 runs (12 atoms, 100 k-points): from 6 s (1 step) to 13 s (3 steps) on 16 vCPUs (AMD EPYC), summing to 71 s.", "r²SCAN+rVV10 single point with band energies, 3 runs (12 atoms, 3×3×3 k-mesh, bands at 51 k-points): 6 to 9 s each on 16 vCPUs (AMD EPYC), summing to 21 s.", "Together these used 25 vCPU-minutes."]}}